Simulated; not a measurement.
{"formula": "Na2BiSnCl8", "space_group": "P2/m", "property": "effective masses", "method": {"name": "r²SCAN+rVV10 without spin–orbit coupling or phonons, as the bare bands' conductivity masses, averaged over each edge's carriers at 300 K", "program": "The DFT code and BoltzTraP2 26.3.1"}, "notes": ["A carrier's mass is the harmonic mean over directions.", "The distance to the next band is the least at one k-point, among the states within 0.1 eV of the edge.", "The moments are held in their order, which a real crystal may have lost at 300 K. Another order, even of nearly the same energy, can halve or double a heavy mass.", "The remaining notes are on the crystal's structure and ground state.", "Without spin–orbit coupling, the gap in r²SCAN+rVV10 of a compound of Pb, Bi or Po can be far wider than the real one, as it is in PbTe and Bi₂Te₃.", "r²SCAN+rVV10 can choose the wrong magnetic order, or give one to a crystal that really has none."], "caution": "Some of these results are doubtful; see the notes after them.", "values": {"electron_mass_mₑ": 6.6, "electron_masses_by_direction_mₑ": {"at 5° from [101]": 2.9, "along b": 15, "at 8° from [10−1]": 27}, "electron_density_of_states_mass_mₑ": 9.4, "effective_density_of_conduction_states_at_300_K_per_cm3": 7.2e+20, "distance_to_the_next_conduction_band_of_its_spin_eV": 1.39, "hole_mass_mₑ": 7.4, "hole_masses_by_direction_mₑ": {"along [101]": 3.5, "along b": 14, "at 2° from [10−1]": 22}, "hole_density_of_states_mass_mₑ": 7.9, "effective_density_of_valence_states_at_300_K_per_cm3": 5.5e+20, "distance_to_the_next_valence_band_of_its_spin_eV": 1.33}, "structure": {"cell": {"a": 6.181, "b": 8.138, "c": 6.447, "beta": 92.9}, "sites": [["Na", "2i", 0, 0.2524, 0], ["Bi", "1g", 0.5, 0, 0.5], ["Sn", "1h", 0.5, 0.5, 0.5], ["Cl", "2m", 0.2429, 0, 0.1561], ["Cl", "2n", 0.2533, 0.5, 0.1697], ["Cl", "4o", 0.2635, 0.2569, 0.6523]], "relaxed_in": "r²SCAN+rVV10", "starting_structure": "a calculated one from the Alexandria database"}, "ground_state": {"method": "r²SCAN+rVV10", "program": "dft", "energy_above_hull_meV_per_atom": 82, "magnetic_order": "antiferromagnetic"}, "notes_on_the_results": {"notes": ["The gap of these bands, 0.43 eV, is well under HSE06's, 1.02, so their edges may be other states than the real ones, or have other shapes.", "The magnetic cell is twice as large as the crystal's primitive cell. That folds the bands, so the next band can be the same one, brought from another wavevector."], "on_the_method": {"known_error": "We have no test on magnets or on bands as narrow as its electrons' and holes', whose masses depend strongly on the functional, and whose real carriers often hop as small polarons."}}, "run_times": {"this_property": ["r²SCAN+rVV10 single point with band energies, 6 runs (24 atoms, 144 k-points, spin-polarised): from 40 s (bands at 218 k-points) to 3.2 min (bands at 320 k-points) on 16 vCPUs, summing to 8.5 min.", "BoltzTraP2, band interpolation and Boltzmann transport (24 atoms, 4 bands, 263 irreducible k-points): 5 s on 4 vCPUs (AMD EPYC).", "Together these used 2.3 vCPU-hours."]}}